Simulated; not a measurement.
{"formula": "BiTa7O19", "space_group": "P-6c2", "property": "point defect", "of": {"defect": "interstitial O"}, "method": {"name": "r²SCAN supercell at one k-point, searched from several starting structures in PBEsol, corrected for its size, and set against HSE06's band edges", "program": "VASP 6.6.1, with our DFT code for the band edges and the permittivity, and pydefect 0.10.1 for the correction"}, "notes": ["Charges from +2 to −2 were calculated, in a supercell of 162 atoms whose images lie 10.8 Å apart. There, at one mean-value k-point, away from Γ, VASP relaxed 16 defect structures with PBEsol, and then, with r²SCAN, the best at each charge that the defect held. A relaxation stops, often at its first step in the second functional, once it is predicted to gain under 4 meV more in the first or 8 meV in the second, and that gain is counted. One that runs out of steps may have up to 50 meV left. The size correction (after Kumagai and Oba) uses a static permittivity of 40 to 75 by axis.", "The band edges are HSE06's, by our DFT code, 4.4 eV apart. Aligned by the mean electrostatic potential, HSE06's valence-band top lies 0.55 eV below r²SCAN's, and its conduction-band bottom 0.30 eV above r²SCAN's, whose gap is 3.57 eV with the supercell's settings. These values leave out spin–orbit coupling, which narrows the ground state's gap by 0.31 eV. Unless it is said below, a deep level stays put while those edges move, so its depth changes by that edge's shift.", "Each charge's spin was chosen at a k-point that splits degenerate levels, and in PBEsol unless another came close there, so a higher one may be the true one. Only its likeliest places were calculated, so a lower one may have been missed. Only the nearest neighbours are listed, so longer bonds may be left out.", "The remaining notes are on the crystal's structure and ground state.", "With spin–orbit coupling a gap in r²SCAN is usually too narrow, so it needn't be nearer the real one than the gap without."], "caution": "Some of these results are doubtful; see the notes after them.", "values": {"stable_charges": null, "transition_levels": null, "formation_energy_with_fermi_level_at_valence_band_top_eV": null, "formation_energy_with_fermi_level_in_mid_gap_eV": null}, "structure": {"cell": {"a": 6.226, "c": 20.055}, "sites": [["Bi", "2a", 0, 0, 0], ["Ta", "2c", "1/3", "2/3", 0], ["Ta", "12l", 0.0266, 0.3341, 0.1564], ["O", "4g", 0, 0, 0.134], ["O", "4h", "1/3", "2/3", 0.1669], ["O", "6k", 0.0437, 0.2922, 0.25], ["O", "12l", 0.0991, 0.3832, 0.0571], ["O", "12l", 0.4209, 0.0875, 0.6537]], "relaxed_in": "r²SCAN", "starting_structure": "a measured one from the Crystallography Open Database"}, "ground_state": {"method": "r²SCAN", "program": "our DFT code", "energy_above_hull_meV_per_atom": 0, "magnetic_order": "none"}, "notes_on_the_results": {"notes": ["The defect's levels aren't settled, since at a charge of −2 a run didn't finish or didn't settle.", "The study goes on without counting those runs of the defect, so none of the numbers below is settled. As the Fermi level rises through the gap, the defect's charge goes from +2 to +1, then 0, then −2. (+2/+1) lies 0.57 eV above the valence-band top and 3.85 eV below the conduction-band bottom. (+1/0) lies 1.16 eV above the valence-band top and 3.25 eV below the conduction-band bottom. (0/−2) lies 2.38 eV above the valence-band top and 2.04 eV below the conduction-band bottom. It takes more than one electron at once (negative U), and there the charge −1 lies 0.11 eV higher.", "At a charge of −2, it has 1 Ta at 1.95 Å, 1 Bi at 2.15 Å and 1 O at 2.34 Å. At a charge of 0, it has 1 O at 1.49 Å. At a charge of +1, with one unpaired electron and 86% of the atoms' spin on two O, it has 1 O at 1.34 Å. At a charge of +2, it has 1 O at 1.37 Å.", "Formation energy, not settled: 2.40 eV with the Fermi level in mid-gap (0.67 eV at the valence-band top and −1.67 eV at the conduction-band bottom), under the conditions of growth that favour the defect most, with a chemical potential, counted from the element at 0 K, of −1.10 eV for O, in equilibrium with O₂ gas at 1000 K and 1 bar. Under the conditions that favour it least, it costs 1.57 eV more. Where the energy is below zero, the defect would form until it had moved the Fermi level.", "At a charge of −2 the defect can capture a hole from the valence-band top, which frees 2.27 eV. Its luminescence isn't settled, since its levels aren't, so these numbers are only for information. The atoms then move, by 4.5 amu^½ Å in mass-weighted distance, and give 1.38 eV to phonons, so the emission peaks at 0.89 eV. Of that relaxation, 0.17 eV is the correction for the cell's size, mostly for the ions' polarisation beyond it. The motion and its forces are only those within the cell. By the forces that set off that motion, the phonons' mean energy is 43 meV, and so the Huang–Rhys factor is 32. That makes the band 0.58 eV wide at half its height in the cold, and 0.70 eV at 300 K. The two states' parabolas cross 0.14 eV up, which is the classical barrier to capture without light. Any error in HSE06's gap passes into these energies. This capture is at the level (−1/−2), 2.27 eV above the valence-band top and 2.14 eV below the conduction-band bottom. That isn't among the levels above, since the state at a charge of −1 misses being stable by 0.11 eV where it comes nearest. In that state, with one unpaired electron and 64% of the atoms' spin on one O, it has 2 O at 2.04 to 2.42 Å, 1 Ta at 2.09 Å and 1 Bi at 2.31 Å.", "At a charge of −2 at least one starting structure didn't settle, or rearranged the whole cell, and is left out.", "The remaining notes are on the crystal's structure and ground state.", "The ground state's band edges weren't searched for again with spin–orbit coupling, so its gap with that may be too wide.", "Without spin–orbit coupling, a wide gap in r²SCAN of an oxide of Bi is typically within about 10% of the measured edge of absorption."], "on_the_method": {"known_error": "This sort of defect wasn't checked systematically, but donors' levels deeper than 0.1 eV were 0.4 eV from measured ones on average, and anion vacancies' 0.6 eV; formation energies were 0.5 eV off for Schottky and Frenkel pairs, nearly all in halides, and a like calculation of neutral oxygen vacancies was 0.8 eV off."}}, "run_times": {"this_property": ["Our DFT code, r²SCAN single point (54 atoms, 32 k-points): 49 s on 4 vCPUs (AMD EPYC).", "Our DFT code, HSE06 single point with band energies (54 atoms, 9 k-points, bands at 1 k-point): 3.2 min on 16 vCPUs (AMD EPYC).", "Our DFT code, r²SCAN single point with band energies (54 atoms, 50 k-points, bands at 4 k-points): 45 s on 4 vCPUs (Intel Xeon 6975P-C).", "Our DFT code, r²SCAN DFPT Γ-point phonons, permittivity and Born charges with their ground state (54 atoms, 32 k-points, further k-points of its own for the field's response): 8.1 min on 16 vCPUs (AMD EPYC).", "pydefect, finite-size charge corrections, 16 runs: 2 to 5 s each on 4 vCPUs (Intel Xeon), summing to 50 s.", "Its runs, timed or not, include those on the perfect crystal, and any on an element, but not those behind its hull of competing phases."]}}